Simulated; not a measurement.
{"formula": "Ba2LaBiO6", "space_group": "C2/m", "property": "point defect", "of": {"defect": "Ba on La's site"}, "method": {"name": "r²SCAN supercell at one k-point, searched from several starting structures in PBEsol, corrected for its size, and set against HSE06's band edges", "program": "VASP 6.6.1, with our DFT code for the band edges and the permittivity, and pydefect 0.10.1 for the correction", "known_error": "This sort of defect wasn't checked systematically, but donors' levels deeper than 0.1 eV were 0.4 eV from measured ones on average, and anion vacancies' 0.6 eV; formation energies were 0.5 eV off for Schottky and Frenkel pairs, nearly all in halides, and a like calculation of neutral oxygen vacancies was 0.8 eV off."}, "notes": ["Charges from +1 to −1 were calculated, in a supercell of 60 atoms whose images lie 10.7 Å apart. There, at one mean-value k-point, away from Γ, VASP relaxed six defect structures with PBEsol, and then, with r²SCAN, the best at each charge that the defect held. A relaxation stops, often at its first step in the second functional, once it is predicted to gain under 4 meV more in the first or 8 meV in the second, and that gain is counted. One that runs out of steps may have up to 50 meV left. The size correction (after Kumagai and Oba) uses a static permittivity of 19 to 29 by axis.", "The band edges are HSE06's, by our DFT code, 3.5 eV apart. Aligned by the mean electrostatic potential, HSE06's valence-band top lies 0.64 eV below r²SCAN's, and its conduction-band bottom 0.26 eV above r²SCAN's, whose gap is 2.59 eV with the supercell's settings. These values leave out spin–orbit coupling, which narrows the ground state's gap by 0.03 eV. Unless it is said below, a deep level stays put while those edges move, so its depth changes by that edge's shift.", "Only the nearest neighbours are listed, so longer bonds may be left out.", "The remaining notes are on the crystal's structure and ground state.", "The gap in r²SCAN is typically 20 to 30% too narrow, by our tests."], "caution": "Some of these results are doubtful; see the notes after them.", "values": {"stable_charges": null, "transition_levels": null}, "structure": {"cell": {"a": 10.715, "b": 6.205, "c": 6.27, "beta": 125.11}, "sites": [["Ba", "4i", 0.2475, 0, 0.739], ["La", "2a", 0, 0, 0], ["Bi", "2d", 0, 0.5, 0.5], ["O", "4i", 0.266, 0, 0.1887], ["O", "8j", 0.043, 0.2613, 0.3099]], "relaxed_in": "r²SCAN", "starting_structure": "a calculated one from the Materials Project"}, "ground_state": {"method": "r²SCAN", "program": "our DFT code", "energy_above_hull_meV_per_atom": 0, "magnetic_order": "none"}, "notes_on_the_results": {"notes": ["The defect's levels aren't settled, since at a charge of +1 the whole cell rearranged. Started from the same rearrangement, the perfect supercell gains nothing that matters in PBEsol, so the rearrangement is the defect's own, and reaches too far for this cell.", "The study goes on without counting those runs of the defect, so none of the numbers below is settled. As the Fermi level rises through the gap, the defect's charge goes from 0 to −1. (0/−1) lies 1.04 eV above the valence-band top and 2.45 eV below the conduction-band bottom: its hole traps itself on a pair of O that were 2.95 Å apart. That comes from the closed shell's own orbital, counted from the band edge, which avoids the self-interaction that spreads such a carrier. This level moves with that edge, so HSE06's shift is no part of its depth.", "At a charge of −1, it has 6 O at 2.49 to 2.52 Å, where La had 6 O at 2.37 Å. At a charge of 0 the defect has the trapped hole. It is shared by two O, which close from 2.95 to 2.45 Å and hold 49% and 38% of its orbital.", "Formation energy, not settled: 0.93 eV with the Fermi level in mid-gap (1.63 eV at the valence-band top and −0.82 eV at the conduction-band bottom), under the conditions of growth that favour the defect most, with chemical potentials, counted from the elements at 0 K, of −4.42 eV for Ba and −8.17 eV for La, in equilibrium with O₂ gas at 1000 K and 1 bar, solid BaO from the Materials Project and solid Ba₂BiO₄ (structure by analogy). Under the conditions that favour it least, it costs 1.20 eV more. Where the energy is below zero, the defect would form until it had moved the Fermi level.", "At a charge of 0 the defect can capture an electron from the conduction-band bottom, which frees 2.45 eV. Its luminescence isn't settled, since its levels aren't, so these numbers are only for information. The atoms then move, by 6.2 amu^½ Å in mass-weighted distance, and give 1.20 eV to phonons, so the emission peaks at 1.25 eV. Of that relaxation, 0.31 eV is the correction for the cell's size, mostly for the ions' polarisation beyond it. The motion and its forces are only those within the cell. By the forces that set off that motion, the phonons' mean energy is 45 meV, and so the Huang–Rhys factor is 27. That makes the band 0.55 eV wide at half its height in the cold, and 0.65 eV at 300 K. The two states' parabolas cross 0.33 eV up, which is the classical barrier to capture without light. Any error in HSE06's gap passes into these energies.", "At a charge of +1 at least one starting structure didn't settle, or rearranged the whole cell, and is left out.", "These further numbers aren't settled. A state at a charge of +1 isn't counted, since the whole cell rearranged. If it is counted, then by r²SCAN's own states, at +1, 0 and −1, without the trapped one, (+1/−1) lies 1.00 eV above the valence-band top."]}, "run_times": {"this_property": ["Our DFT code, r²SCAN single point (10 atoms, 60 k-points): 8 s on 4 vCPUs (AMD EPYC).", "Our DFT code, HSE06 single point with band energies (10 atoms, 60 k-points, bands at 6 k-points): 86 s on 16 vCPUs (AMD EPYC).", "Our DFT code, r²SCAN single point with band energies (10 atoms, 5×5×5 k-mesh, bands at 4 k-points): 12 s on 4 vCPUs (AMD EPYC).", "Our DFT code, r²SCAN DFPT Γ-point phonons, permittivity and Born charges with their ground state (10 atoms, 96 k-points, further k-points of its own for the field's response): 30 s on 16 vCPUs (AMD EPYC).", "pydefect, finite-size charge corrections, 13 runs: 2 to 3 s each on 4 vCPUs, summing to 28 s.", "Its runs, timed or not, include those on the perfect crystal, and any on an element, but not those behind its hull of competing phases."]}}